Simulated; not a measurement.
{"material": "perovskite SrTiO₃, as a (110) film at +3% biaxial strain", "wanted": "its permittivity, soft modes and gap, as a capacitor's dielectric", "series": ["perovskite SrTiO₃, as a (hkl) film at +3% biaxial strain: the film's plane changes", "perovskite SrTiO₃, as a (110) film under biaxial strain: the strain changes"], "method": "Plane-wave PAW DFT in VASP 6.6.1 (a patched build, r10), at 0 K and without spin, in a neutral periodic cell, Sr₄Ti₄O₁₂. It has a cutoff of 600 eV, mostly the GW potentials, a correction for Pulay stress, and 16 k-points, moved a quarter of a step off Γ. The learned potential PET-MAD searched for distortions from 34 shaken starts, in 2 orientations, and PBEsol relaxed its lowest 3 minima and went on from the lowest. Each functional relaxed the atoms and the lattice itself, and went on downhill wherever a vibration at Γ was unstable, alone or with a strain, whose stiffness was taken from the learned potential. So only distortions with this cell's period were tried. The film is a bulk cell with no surfaces, which can stretch and shear out of its plane. Its strain is counted from the stress-free cell's lattice in the same functional, made cubic at its own volume, and is positive in tension. Force constants are by central differences: along all 57 directions in PBEsol, and along the soft and polar ones (12 in r²SCAN+rVV10 and 12 in the LDA) in the others, with PBEsol's between the rest. Optical permittivities and Born charges are by perturbation theory, which VASP doesn't have for meta-GGAs. So each permittivity that is labelled r²SCAN+rVV10 has that functional's structure and forces, but PBEsol's optical part and Born charges on that structure. For fields of 1 MV/cm, the atoms are relaxed at fixed strain under the field's forces on their zero-field Born charges, with the symmetry that the field leaves. Gaps are on a finer mesh through Γ. A hybrid's is for the r²SCAN+rVV10 structure, as PBEsol's gap there plus the hybrid's change from it on a coarse mesh. The dielectric-dependent hybrid is PBE0 with its share of exact exchange set to 1 over PBEsol's mean optical permittivity there.", "definitions": "Permittivities are relative and at fixed strain, for one domain with classical ions at 0 K, and have no part from moving walls, hopping defects or carriers. a, b and c are the conventional axes of the ideal perovskite structure, as this cell deforms them. Where it shears them, values along a, b and c are along the three perpendicular directions that lie nearest to them. A mean is a third of the trace. A numerical range is for every force constant being 0.1 eV/Å² stiffer or softer, and a permittivity is given as over a value where a direction that carries a dipole is too flat to resolve. The permittivity between two fields is the change in electric displacement over the change in field, each applied to the relaxed cell. An axis's soft mode is the lowest transverse vibration that gives at least a tenth of the ions' permittivity along it, or else the one that gives most. Where several give about a tenth, a slight change in the forces can change which that is. Even with no strain, a film's plane can split equal vibrations, and so their share. A negative frequency is an imaginary one. A polar distortion is one that allows a polarisation which the ions on their ideal sites wouldn't, and may be only a dopant's off-centring. Shifts are from the nearest ideal sites, less the anions' mean shift. Their polarisation has no part from the electrons, and includes that of the atoms that move around a dopant or vacancy, which isn't ferroelectricity. Space groups hold within 0.012 Å, and coordinations are Hoppe's effective ones. A cell's framework is the bonds of the cations on Ti's sites, up to 1.3 times each one's mean length. The cell counts as its phase while it keeps most of the ideal framework's bonds, gains few others, and keeps roughly its shape, so it may be tilted, distorted, or rebuilt around a dopant.", "known_errors": ["Against measurements, where the first method is judged by marks that were set beforehand. In these checks alone, a cell with any polar distortion counts as having a 1/ε of 0, since none of the measured crystals is ferroelectric.", "1/ε of titanates and KTaO₃ at room temperature, in r²SCAN+rVV10, PBEsol and the LDA: 5 values are off by a mean 46%, 61% and 32%, or with signs −43%, −61% and −12% (mark 20%). That misses. Scored again afterwards, with each polar cell's own permittivity: 5 values are off by a mean 36%, 42% and 32%, or with signs −33%, −41% and −12%.", "1/ε of rutile, titanates and BaZrO₃ under 50 K, in r²SCAN+rVV10, PBEsol and the LDA: 6 values are off by a mean 32%, 49% and 31%, or with signs −27%, −49% and −2.7% (mark 20%). That misses.", "1/ε between undoped oxides or their axes, in r²SCAN+rVV10, PBEsol and the LDA: 20 changes are off by 23%, 24% and 26% of their mean size (mark 50%); the sign is right in 20, 20 and 20 of 20 (mark 80%). That passes. Scored again afterwards, with each polar cell's own permittivity: 20 changes are off by 24%, 26% and 26% of their mean size; the sign is right in 20, 19 and 20 of 20.", "Whether a crystal, alloy or strained film is ferroelectric when cold, in r²SCAN+rVV10, PBEsol and the LDA: it's right in 17, 15 and 17 of 19 (mark 80%). That passes.", "Anatase's soft mode under strain, with no measurement on strained rutile, in r²SCAN+rVV10, PBEsol and the LDA: 3 changes are off by 113%, 121% and 62% of their mean size (mark 50%); the sign is right in 3, 3 and 3 of 3 (mark 100%). That misses.", "SrTiO₃'s permittivity between ±1 MV/cm at room temperature, from a fit that is probably extrapolated, and which of two directions in rutile a field lowers more, in r²SCAN+rVV10, PBEsol and the LDA: 1 value is off by 39%, 54% and 17%, or with signs 39%, 54% and 17% (mark 30%); the sign is right in 1, 1 and 1 of 1 (mark 100%). That misses.", "Undoped oxides' soft modes at room temperature, in r²SCAN+rVV10, PBEsol and the LDA: 11 values are off by a mean 17%, 27% and 15%, or with signs −14%, −27% and −9% (mark 15%). That misses.", "Lattice constants from rutile to RuO₂, IrO₂ and SnO₂, in r²SCAN+rVV10, PBEsol and the LDA: 6 changes are off by 10%, 17% and 16% of their mean size (mark 20%); the sign is right in 6, 6 and 6 of 6 (mark 100%). That passes.", "Undoped oxides' lattice constants at room temperature, in r²SCAN+rVV10, PBEsol and the LDA: 12 values are off by a mean 0.2%, 0.3% and 1.2%, or with signs −0.2%, −0.3% and −1.2% (mark 0.5%). That passes.", "Undoped oxides' optical permittivity, which for the first method is PBEsol's on its structure, in r²SCAN+rVV10, PBEsol and the LDA: 7 values are off by a mean 15%, 16% and 15%, or with signs 15%, 16% and 15% (mark 10%). That misses.", "Undoped oxides' gaps, mostly optical ones, in HSE06, the dielectric-dependent hybrid, r²SCAN+rVV10, PBEsol and the LDA: 18 values are off by a mean 8%, 6%, 29%, 42% and 40%, or with signs −2.6%, 3.0%, −29%, −42% and −40% (mark 10%); 11 changes are off by 38%, 20%, 38%, 48% and 43% of their mean size (mark 50%); the sign is right in 10, 11, 10, 9 and 10 of 11 (mark 80%). That passes.", "Undoped SrTiO₃ is slightly ferroelectric here in r²SCAN+rVV10 and PBEsol, but not in the LDA, so a change that undoes this can raise its permittivity. The real crystal isn't polar even when cold, because of its ions' quantum motion, which is left out here.", "A ferroelectric cell's permittivity is that of one frozen domain. So a dopant or strain that makes it more polar can lower it here, and yet raise it at room temperature, by bringing the Curie point nearer. No such permittivity has a check against measurements.", "A finer k-mesh moved a soft mode's force constant by up to 0.1 eV/Å² in rutile, anatase and SrTiO₃, which is about 3% of a permittivity of 100, and 30% of one of 1,000. Equivalent axes can differ by as much. Four cases were repeated whole on finer meshes, which moved their gaps by under 1%.", "In the first 63 repeats in Quantum ESPRESSO, with other potentials, PBEsol's 1/ε differed by a median 3%. Soft crystals differed more: KTaO₃'s permittivity was about 330 here and 2,500 there, and BaO's 109 and 75.", "The learned potential slightly favours polar forms. Of the first 135 cells that were searched again from another seed, two ended lower, by 1 and 4 meV per formula unit. "], "doubts": ["Some of these results are doubtful; see the notes after them."], "static_permittivity_normal_to_the_film": {"r²SCAN+rVV10": 79.6, "PBEsol": 72.1, "LDA": 106}, "static_permittivity_along_a_b_c": {"r²SCAN+rVV10": [94.4, 94.4, 59.5], "PBEsol": [79.7, 79.7, 60.3], "LDA": [133, 133, 74.9]}, "mean_static_permittivity": {"r²SCAN+rVV10": 82.7, "PBEsol": 73.3, "LDA": 114}, "principal_static_permittivities": {"r²SCAN+rVV10": [42.2, 79.6, 126], "PBEsol": [44.2, 72.1, 104], "LDA": [66.2, 106, 169]}, "optical_permittivity_along_a_b_c": {"PBEsol on the r²SCAN+rVV10 structure": [5.88, 5.88, 5.54], "PBEsol": [5.81, 5.81, 5.52], "LDA": [6.06, 6.06, 5.73]}, "normal to the film": {"static_permittivity's_numerical_range": {"r²SCAN+rVV10": [77.2, 82.5], "PBEsol": [69.9, 75.2], "LDA": [100.0, 117]}, "permittivity_between_fields_of_±1_MV_per_cm": {"r²SCAN+rVV10": 246, "PBEsol": 77.6, "LDA": 221}, "polarisation_gained_in_each_field_uC_per_cm2": {"r²SCAN+rVV10": [21.7, 21.7], "PBEsol": [6.79, 6.79], "LDA": [19.44, 19.44]}, "energy_stored_in_each_field_J_per_cm3": {"r²SCAN+rVV10": [11.78, 11.78], "PBEsol": [3.52, 3.52], "LDA": [3.58, 3.58]}}, "soft_mode_along_a_b_c_per_cm": {"r²SCAN+rVV10": [77, 77, 66], "PBEsol": [96, 96, 62], "LDA": [95, 95, 61]}, "its_share_of_the_ions'_permittivity": {"r²SCAN+rVV10": [0.1, 0.1, 0.25], "PBEsol": [0.16, 0.16, 0.3], "LDA": [0.36, 0.36, 0.23]}, "the_cell's_lowest_and_highest_optical_vibration_per_cm": {"PBEsol": [42, 793]}, "gap_eV": {"r²SCAN+rVV10": 2.62, "PBEsol": 2.33, "LDA": 2.15, "HSE06": 3.75, "dielectric-dependent hybrid": 3.79}, "dielectric-dependent_hybrid's_share_of_exact_exchange": 0.173, "space_group": {"r²SCAN+rVV10": "Cc, with a polar distortion", "PBEsol": "Cc, with a polar distortion", "LDA": "Cc, with a polar distortion"}, "a_b_c_A": {"r²SCAN+rVV10": [3.927, 3.927, 4.014], "PBEsol": [3.921, 3.921, 4.01], "LDA": [3.878, 3.878, 3.969]}, "angles_deg": {"r²SCAN+rVV10": [90.0, 90.0, 92.6], "PBEsol": [90.0, 90.0, 92.6], "LDA": [90.0, 90.0, 92.7]}, "volume_per_formula_unit_A3": {"r²SCAN+rVV10": 61.84, "PBEsol": 61.57, "LDA": 59.61}, "mean_polar_shift_of_Ti_along_a_b_c_A": {"r²SCAN+rVV10": [-0.081, 0.081, 0.136], "PBEsol": [-0.091, 0.091, 0.14], "LDA": [-0.064, 0.064, 0.117]}, "polarisation_of_the_ions'_shifts_by_formal_charges_uC_per_cm2": {"r²SCAN+rVV10": 26.3, "PBEsol": 29.0, "LDA": 22.9}, "mean_angle_at_the_anions_that_join_octahedra_deg": {"r²SCAN+rVV10": 170.1, "PBEsol": 168.2, "LDA": 169.1}, "as_a_film": {"normal_along_a_b_c": [0.71, 0.71, 0.0], "mean_stress_in_the_plane_GPa": {"r²SCAN+rVV10": 8.2, "PBEsol": 7.5, "LDA": 8.7}, "energy_over_the_stress-free_cell_meV_per_formula_unit": {"r²SCAN+rVV10": 97.5, "PBEsol": 89.5, "LDA": 100.5}}, "what_explains_them_in_r²SCAN+rVV10": {"by_element": {"Sr": {"mean_bond_A": 2.768, "shortest_bond_A": 2.622, "coordination": 11.3, "largest_shift_A": 0.15, "mean_PBEsol_born_charge_along_a_b_c_e": [2.54, 2.54, 2.6]}, "Ti": {"mean_bond_A": 1.947, "shortest_bond_A": 1.864, "coordination": 5.4, "largest_shift_A": 0.18, "mean_PBEsol_born_charge_along_a_b_c_e": [6.61, 6.61, 5.91]}, "O": {"largest_shift_A": 0.14, "mean_PBEsol_born_charge_along_a_b_c_e": [-3.05, -3.05, -2.84]}}, "framework's_bonds": {"ideal": 24, "lost": 0, "new": 0}, "valence_edge": {"over_the_mean_potential_at_the_oxygen_cores_eV": 122.21, "elements'_shares": {"O": 0.98}}, "conduction_edge": {"over_the_mean_potential_at_the_oxygen_cores_eV": 124.82, "elements'_shares": {"Ti": 0.91, "O": 0.07}}}, "changes": {"from": "perovskite SrTiO₃, as a (110) film at 0% biaxial strain", "1000 over the static permittivity normal to the film": {"r²SCAN+rVV10": 10.5, "PBEsol": 9.5, "LDA": 8.3, "methods_agree_on_the_sign": "yes", "note": "In r²SCAN+rVV10 this change is only an estimate, since a direction in the cell that it's compared with is too flat to resolve. With a force constant of 0.02 eV/Å² there, 1000 over that cell's permittivity is 2.1, but it could be from 0 to 2.9."}, "1000 over the mean static permittivity": {"r²SCAN+rVV10": 10.5, "PBEsol": 10.3, "LDA": 8.6, "methods_agree_on_the_sign": "yes", "note": "In r²SCAN+rVV10 this change is only an estimate, since a direction in the cell that it's compared with is too flat to resolve. With a force constant of 0.02 eV/Å² there, 1000 over that cell's permittivity is 1.6, but it could be from 0 to 2.5."}, "the permittivity between fields of ±1 MV/cm normal to the film": {"r²SCAN+rVV10": -34.0, "PBEsol": -232.4, "LDA": -16.0, "methods_agree_on_the_sign": "yes"}, "the gap, in eV": {"r²SCAN+rVV10": 0.23, "PBEsol": 0.22, "LDA": 0.18, "HSE06": 0.24, "dielectric-dependent hybrid": 0.36, "methods_agree_on_the_sign": "yes"}}, "r²SCAN+rVV10_structure": {"cell_A": [[3.838, 3.838, 0.0], [4.014, -4.014, 0.0], [0.0, 0.0, -8.029]], "fractional_positions": {"Sr": "0.9984 0.9895 0.4921; 0.0016 0.9895 0.9921; 0.5016 0.4895 0.4921; 0.4984 0.4895 0.9921", "Ti": "0.9998 0.4876 0.7392; 0.0002 0.4876 0.2392; 0.5002 0.9876 0.7392; 0.4998 0.9876 0.2392", "O": "0.0084 0.5059 0.5075; 0.9916 0.5059 0.0075; 0.2347 0.2429 0.7601; 0.4916 0.0059 0.5075; 0.2664 0.2741 0.2510; 0.5084 0.0059 0.0075; 0.2653 0.7429 0.7601; 0.2336 0.7741 0.2510; 0.7336 0.2741 0.7510; 0.7664 0.7741 0.7510; 0.7653 0.2429 0.2601; 0.7347 0.7429 0.2601"}}, "notes_on_the_results": {"doubts": ["In the LDA a field of 1 MV/cm seems to switch the cell to another polarisation or form, which may even lie slightly lower, so the permittivity between the fields includes that jump, and may not be reversible.", "In r²SCAN+rVV10 a field of 1 MV/cm polarises it over 50% more than its static permittivity would, so it's probably driven into or near another form, and may not come back.", "In r²SCAN+rVV10, PBEsol and the LDA the cell is polar, so its permittivity may be a frozen ferroelectric's, and far from that at room temperature."]}, "run_times": ["a search with the learned potential PET-MAD, 2 runs (20 atoms): 157 to 160 s each on 16 vCPUs (AMD EPYC).", "PBEsol relaxation in VASP, 6 runs (20 atoms): 125 to 316 s each on 16 vCPUs (AMD EPYC, Intel Xeon).", "PBEsol forces on displaced atoms in VASP, 4 runs (20 atoms): 817 to 1,289 s each on 16 vCPUs (AMD EPYC).", "r²SCAN+rVV10 relaxation in VASP, 3 runs (20 atoms): 293 to 1,237 s each on 16 vCPUs (AMD EPYC, Intel Xeon).", "PBEsol permittivity and Born charges by perturbation theory in VASP, 3 runs (20 atoms): 591 to 1,308 s each on 16 vCPUs (AMD EPYC, Intel Xeon).", "r²SCAN+rVV10 forces on displaced atoms in VASP, 6 runs (20 atoms): 593 to 840 s each on 16 vCPUs (AMD EPYC, Intel Xeon).", "r²SCAN+rVV10 relaxation under constant forces in VASP, 5 runs (20 atoms): 641 to 1,322 s each on 16 vCPUs (AMD EPYC, Intel Xeon).", "r²SCAN+rVV10 levels on a fine mesh in VASP (20 atoms): 347 s on 16 vCPUs (Intel Xeon).", "PBEsol relaxation under constant forces in VASP (20 atoms): 339 s on 16 vCPUs (AMD EPYC).", "PBEsol levels on a fine mesh in VASP, 3 runs (20 atoms): 145 to 231 s each on 16 vCPUs (AMD EPYC, Intel Xeon).", "LDA relaxation in VASP, 2 runs (20 atoms): 312 to 856 s each on 16 vCPUs (AMD EPYC).", "LDA forces on displaced atoms in VASP, 3 runs (20 atoms): 135 to 875 s each on 16 vCPUs (AMD EPYC).", "LDA permittivity and Born charges by perturbation theory in VASP (20 atoms): 604 s on 16 vCPUs (AMD EPYC).", "LDA relaxation under constant forces in VASP (20 atoms): 482 s on 16 vCPUs (Intel Xeon).", "LDA levels on a fine mesh in VASP (20 atoms): 199 s on 16 vCPUs (AMD EPYC).", "HSE06 single point in VASP, 2 runs (20 atoms): 371 to 388 s each on 32 vCPUs (AMD EPYC, Intel Xeon).", "dielectric-dependent hybrid single point in VASP (20 atoms): 358 s on 32 vCPUs (Intel Xeon)."]}